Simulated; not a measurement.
{"formula": "VPt", "space_group": "P4/mmm", "property": "lattice thermal conductivity", "of": {"temperature_K": 600}, "method": {"name": "the phonons' Boltzmann equation with three-phonon, four-phonon and isotope scattering but none by electrons or spins, and wave-like tunnelling between branches, on forces from r²SCAN", "program": "The DFT code, phono3py 4.13 and FourPhonon 1.3, with our own scripts for the force constants", "known_error": "In our test on six metals, against the lattice's part in published calculations that have the electrons' scattering, three came within 15% and three were about 2 to 4 times too high, and four carbides and nitrides that we checked for their high values were 4 to 9 times too high."}, "notes": ["The conductivity is a mean over directions, for the perfect lattice as it is at 0 K, whether or not that survives to this temperature.", "The force constants were fitted to the forces in 78 randomly displaced supercells, without the long-range forces of Born charges, which need a gap.", "The forces are those of the antiferromagnetic state that was calculated, at 0 K. Heat that the spins carry is left out, and so is their scattering of phonons. That scattering would lower the lattice's part, above all where the spins are disordered.", "In r²SCAN the crystal has no gap, or one of under 0.1 eV. Heat that electrons carry, which is most of a good metal's, is left out, and so is their scattering of phonons. In our test, InAs, InSb and black phosphorus, whose calculated gaps are under 0.1 eV, came within 13% of their measured conductivities. Cu, TiC and θ-TaN came within 15% of the lattice's part in published calculations that have that scattering, but W was 4 times as high. Al was about 2 to 3.5 times as high as published even without it. TiN, HfN, TaC and NbC, which were checked for their high values, were 4 to 9 times as high as published lattice parts.", "The strongest bonds set the cubic forces' share, which says little of a loosely held atom.", "The carriers' medians are weighted by the heat that each mode carries, and that of the free path needn't be the product of the other two. These medians follow whichever modes still carry the heat, so more scattering can raise them.", "The carriers' speed along a direction is only its part that way, and the figures that name no direction are of the mean.", "Branches are counted from the lowest at each wavevector.", "The phonons' mesh has 10,625 wavevectors, and a listed mode's share of the heat is that of all its equivalent wavevectors together. The modes nearest Γ also stand for the longer waves that the mesh misses, so their shares, and those of the lowest frequencies, depend on the mesh.", "Tunnelling between branches is in the conductivity, and is left out of the shares of the heat and of the medians.", "The grains' walls are taken to scatter every phonon. The values by axis within one grain have the bulk crystal's tunnelling.", "The heat capacity and the diffusivity too are the vibrations' alone.", "The supercells' electrons are smeared by 0.2 eV, which weakens any anomaly that comes from the Fermi surface.", "Wavevectors q are in the reciprocal axes of the conventional cell.", "The values leave out spin–orbit coupling.", "The remaining notes are on the crystal's structure and ground state.", "A real form can lie above another if it is made at high pressure or temperature. DFT can also misrank two forms, as r²SCAN puts rutile above anatase, and hcp Co above bcc.", "r²SCAN can give a metal moments that are too large, or that the real one lacks, and can choose the wrong order."], "caution": "The crystal's structure or ground state is in some doubt; see the notes after the results.", "values": {"conductivity_W_per_m_K": 9.1, "conductivity_by_axis_W_per_m_K": {"a": 12, "b": 12, "c": 4.2}, "isotopically_pure_conductivity_W_per_m_K": 9.1, "conductivity_in_100_nm_grains_W_per_m_K": 7.0, "conductivity_by_axis_within_one_100_nm_grain_W_per_m_K": {"a": 9.2, "b": 9.2, "c": 2.6}, "frequency_below_which_heat_is_carried_in_100_nm_grains_cm-1": {"50%": 112, "90%": 198}, "percent_of_heat_by_the_lowest_three_branches_in_100_nm_grains": 86, "lattice_thermal_diffusivity_mm2_per_s": 3.2, "isochoric_heat_capacity_MJ_per_m3_K": 2.87, "heat_carriers": {"median_free_path_nm": 14, "median_speed_km_per_s": 2.6, "median_lifetime_ps": 5.3, "percent_of_heat_capacity_that_carries_half_the_heat": 4.4}, "heat_carriers_along_the_best_direction": {"median_speed_km_per_s": 2.2, "median_lifetime_ps": 4.9, "percent_of_heat_capacity_that_carries_half_the_heat": 3.1}, "heat_carriers_along_the_worst_direction": {"median_speed_km_per_s": 2.3, "median_lifetime_ps": 14, "percent_of_heat_capacity_that_carries_half_the_heat": 0.25}, "frequency_below_which_heat_is_carried_cm-1": {"50%": 103, "90%": 188}, "percent_of_heat_by_frequency_cm-1": {"0 to 25": 5, "25 to 50": 16, "50 to 75": 13, "75 to 100": 13, "100 to 125": 20, "125 to 150": 12, "150 to 175": 7, "175 to 200": 6, "200 to 225": 4, "over 225": 3}, "percent_of_heat_by_branch": {"1": 17, "2": 40, "3": 32, "4": 5, "5": 5, "6": 1}, "modes_that_carry_the_most_heat": [{"branch": 3, "at": "q = (0, 0, 1/17)", "equivalent_wavevectors": 2, "frequency_cm-1": 27, "speed_km_per_s": 5.2, "lifetime_ps": 140, "percent_of_heat": 2.1}, {"branch": 3, "at": "q = (1/25, 0, 0)", "equivalent_wavevectors": 4, "frequency_cm-1": 27, "speed_km_per_s": 5.5, "lifetime_ps": 50, "percent_of_heat": 1.7}, {"branch": 3, "at": "q = (1/25, 1/25, 0)", "equivalent_wavevectors": 4, "frequency_cm-1": 32, "speed_km_per_s": 4.5, "lifetime_ps": 75, "percent_of_heat": 1.5}, {"branch": 2, "at": "q = (1/25, 0, 1/17)", "equivalent_wavevectors": 8, "frequency_cm-1": 22, "speed_km_per_s": 3.0, "lifetime_ps": 63, "percent_of_heat": 1.1}, {"branch": 3, "at": "q = (1/25, 0, 1/17)", "equivalent_wavevectors": 8, "frequency_cm-1": 38, "speed_km_per_s": 5.2, "lifetime_ps": 20, "percent_of_heat": 1.1}, {"branch": 3, "at": "q = (2/25, 1/25, 0)", "equivalent_wavevectors": 8, "frequency_cm-1": 55, "speed_km_per_s": 5.0, "lifetime_ps": 25, "percent_of_heat": 1.0}, {"branch": 1, "at": "q = (1/25, 0, 1/17)", "equivalent_wavevectors": 8, "frequency_cm-1": 19, "speed_km_per_s": 3.1, "lifetime_ps": 44, "percent_of_heat": 0.8}, {"branch": 1, "at": "q = (1/25, 0, 0)", "equivalent_wavevectors": 4, "frequency_cm-1": 9, "speed_km_per_s": 1.8, "lifetime_ps": 230, "percent_of_heat": 0.8}], "heat_capacity_weighted_anharmonic_linewidth_percent_of_frequency": 1.9, "cubic_forces_at_classical_thermal_displacements_percent_of_harmonic": 19, "four_phonon_percent_of_heat_carrying_phonons_scattering": 13, "tunnelling_percent_of_conductivity": 1}, "structure": {"cell": {"a": 2.706, "c": 3.878}, "sites": [["V", "1a", 0, 0, 0], ["Pt", "1d", 0.5, 0.5, 0.5]], "relaxed_in": "r²SCAN", "starting_structure": "a measured one from the Crystallography Open Database"}, "ground_state": {"method": "r²SCAN", "program": "dft", "energy_above_hull_meV_per_atom": 41, "magnetic_order": "antiferromagnetic"}, "notes_on_the_results": {"notes": ["The conductivity would be 19% higher without four-phonon scattering, and 3% lower in the relaxation-time approximation.", "Our own correction for the longest sound waves, which phono3py's mesh samples poorly, gives 5% of the conductivity.", "By the fitted force constants, the lowest optical mode at Γ is 169 cm⁻¹, moving the atoms mostly perpendicular to c, with 79% of its kinetic energy on V and 21% on Pt; and the lowest mode of the waves that double the cell, at M, is 82 cm⁻¹, moving the atoms mostly along c, with 100% of its kinetic energy on Pt.", "A separate calculation of its harmonic spectrum, by frozen waves, found no imaginary mode at its own wavevectors.", "The remaining notes are on the crystal's structure and ground state.", "The crystal lies 41 meV per atom above another structure of this formula, one from the Materials Project in space group Pmma."]}, "run_times": {"this_property": ["Drawing of randomly displaced supercells: 1 s on 4 vCPUs (Intel Xeon).", "r²SCAN single point, 82 runs (spin-polarised): from 23 s (16 atoms, 75 k-points) to 3.6 min (32 atoms, 96 k-points) on 16 vCPUs (AMD EPYC), summing to 99 min.", "phono3py and FourPhonon, phonon Boltzmann transport with three-phonon scattering and randomly sampled four-phonon processes, after a fit of force constants to given forces (2 atoms, 10,625 three-phonon q-points): 6.2 min on 16 vCPUs (Intel Xeon).", "Together these used 28 vCPU-hours."]}}